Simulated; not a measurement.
{"formula": "Os2MnAl", "space_group": "Fm-3m", "property": "orbital make-up of the electronic states", "method": {"name": "r²SCAN, with Löwdin's projections of the states", "program": "our DFT code", "known_error": "In our tests on 61 crystals, our DFT code and VASP agreed within 0.05 eV on a centre and 1 point on a share nine times in ten, but another choice of orbitals often changes a share by 10 to 60% of itself, and typically moves a centre by 0.1 eV, or by 0.3 for an early metal's d and 0.7 for a metal's p."}, "notes": ["Our DFT code projects the states on free atoms' orbitals, made orthogonal by Löwdin's method, and our own script averages over energy, so counts and shares are approximate.", "A shell's centre is the mean energy of the middle 80% of its filled states, over all its element's atoms, and its marks are the means around their 10% and 90% points. Its count includes its share of the bonds, so a formally empty shell has one too.", "Energies are from the Fermi level, and states are counted down to −12 eV, or −17 for Al 3p. A shell may have gaps between its marks, so its centre is a mean and needn't be a level. Weight in a distant band can pull a mark far out, and the centre too.", "Densities of states are of both spins, and are converged to about 5%, except beside narrow peaks and in dips. Those at the Fermi level are averaged over about 0.1 eV, so beside a steep edge they take in its tail.", "The rest of the states lies in shells that aren't named, such as most elements' outer s, or in no orbital, as between the atoms. Most metals' empty p shells aren't projected on, so their neighbours' counts and shares take in part of that weight.", "These states are calculated without spin–orbit coupling, which would split Os 5d.", "The remaining notes are on the crystal's structure and ground state.", "r²SCAN can give a metal moments that are too large, or that the real one lacks, and can choose the wrong order."], "caution": "The crystal's structure or ground state is in some doubt; see the notes after the results.", "values": {"filled_shells": {"Os 5d": {"electrons_per_atom": 7.2, "centre_eV": -3.01, "lower_mark_eV": -5.6, "upper_mark_eV": -0.9}, "Mn 3d": {"electrons_per_atom": 5.6, "centre_eV": -2.9, "lower_mark_eV": -5.2, "upper_mark_eV": -1.3}, "Al 3p": {"electrons_per_atom": 2.4, "centre_eV": -4.22, "lower_mark_eV": -7.3, "upper_mark_eV": -1.3}}, "states_at_the_fermi_level_per_eV_per_atom": 0.36, "mean_states_per_eV_per_atom_in_ranges_from_the_fermi_level": {"−1.5 to 0 eV": 0.74, "−0.3 to 0 eV": 0.39, "0 to 0.3 eV": 0.43, "0 to 1.5 eV": 0.48}, "shares_at_the_fermi_level_percent": {"Os 5d": 65, "Mn 3d": 28, "Al 3p": 3, "the rest": 4}, "states_at_the_fermi_level_per_eV_per_atom_of_its_element": {"Os 5d": 0.47, "Mn 3d": 0.41, "Al 3p": 0.039}}, "structure": {"cell": {"a": 5.964}, "sites": [["Os", "8c", 0.25, 0.25, 0.25], ["Mn", "4a", 0, 0, 0], ["Al", "4b", 0.5, 0.5, 0.5]], "relaxed_in": "r²SCAN", "starting_structure": "a calculated one from the Open Quantum Materials Database"}, "ground_state": {"method": "r²SCAN", "program": "our DFT code", "energy_above_hull_meV_per_atom": 0, "magnetic_order": "antiferromagnetic"}, "notes_on_the_results": {"notes": ["Within 1.5 eV of the Fermi level the density of states, per eV and atom and averaged over about 0.1 eV, is highest (1.66) at −1.45 eV. It stays above half of that from −2.53 to −1.02 eV, which reaches beyond those 1.5 eV. Within 1.5 eV of the Fermi level it is lowest (0.31) at −0.10 eV.", "The remaining notes are on the crystal's structure and ground state.", "In its magnetic order, a distortion strains the crystal by up to 0.2%, which is averaged out in the structure that is given."]}, "run_times": {"this_property": ["Our DFT code, r²SCAN single point with density of states (8 atoms, 10×10×10 k-mesh, 18×18×18 k-mesh for the density of states, spin-polarised): 32 s on 16 vCPUs (Intel Xeon)."]}}